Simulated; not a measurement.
{"material": "amorphous SiO₂/largely crystalline HfO₂ with an oxide layer of 75% Lu and 25% Ti", "family": "dipole layers between amorphous silica and largely crystalline hafnia", "design": {"dopant": "Lu", "codopant": "Ti", "share": 25}, "added_cations_1e14_per_cm2": {"Lu": 5.44, "Ti": 1.81}, "method": "Learned potentials made this structure. NEP89 quenched the two films, and PET-MAD relaxed them, and then, with every mass set to 25 u, melted the middle of the stack at 5000 K, held it at 3200 K for 4.5 ps, cooled it to 1400 K in 9 ps and then to 100 K, and relaxed it. r²SCAN at 500 eV (PAW, Γ point, dipole correction) then relaxed it for up to 12 steps, towards 0.12 eV/Å. Atoms tagged 0 stayed where the potentials put them, and those tagged 2 moved as one body. The undoped stacks' and crystalline oxides' values were calculated beforehand in the DFT code, with the same PAW files. A threshold shift is the vacuum step of a blank, which is the same stack with a layer of HfO₂, less this stack's.", "check_against_measurements": "This method missed its check: for six elements, differences between mean shifts were 0.32 V off, where 0.25 was allowed and predicting no change gives 0.44. That supports a large change's direction, and not its size. The other quantities are unchecked. No measured shift was compared for Lu. Measured with Ti alone, in other stacks: about +0.25 V for 1 nm of its oxide (Maeng et al., Applied Physics Letters 96, 082905, 2010).", "limits": "There is no silicon channel, gate metal or fixed charge, and the layer was put at the interface by hand. The potentials have no explicit long-range electrostatics. PET-MAD's energies favour large dipoles more than r²SCAN's do, so it probably exaggerates differences between layers. The slab's free faces can set its gap. The melt's height is fixed by an assumed volume for each oxide, which the added thickness mostly repeats.", "note": "This is one small glass. Its step scatters from glass to glass by 0.6 to 1.2 V, depending on the layer, so only the mean of many is a prediction. A state's shares are as the DFT code divides it among the atoms, and another division would give other shares.", "zero_of_the_shifts": "The blank only adds HfO₂ to HfO₂, which should shift nothing, yet its vacuum step lies 0.26 ± 0.05 V from that of the stack with no layer, for an unknown cause. So the zero of these shifts is unsure by about that much, and those from the blank were mostly more negative than the measured ones. This layer's mean shift is negative from the blank and positive from the stack with no layer, so the calculation doesn't show which way it moves a threshold.", "threshold_shift_of_all_cells_V": {"mean": -0.221, "standard_error": 0.071, "cells": 128, "mean_from_the_stack_with_no_layer": 0.044}, "r2SCAN": {"vacuum_step_hafnia_less_silica_eV": -0.464, "slab_gap_eV": 3.418, "highest_filled_state_shares": {"Si": 0.0, "O": 0.92, "Hf": 0.04, "Ti": 0.0, "Lu": 0.03}, "lowest_empty_state_shares": {"Si": 0.0, "O": 0.19, "Hf": 0.03, "Ti": 0.77, "Lu": 0.01}, "threshold_shift_V": -1.076, "largest_force_left_eV_per_angstrom": 0.109, "dopants": {"Lu": {"effective_coordination_number": 5.09, "oxygen_bond_angstrom": 2.204, "share_of_its_oxygens_on_Si": 0.41, "share_of_its_oxygens_on_Hf": 0.67}, "Ti": {"effective_coordination_number": 4.35, "oxygen_bond_angstrom": 1.859, "share_of_its_oxygens_on_Si": 0.0, "share_of_its_oxygens_on_Hf": 0.75}}, "Si_O_Si_bridges": 43, "oxygens_on_one_Si": 10, "O_O_bonds": 0}, "structure_from_the_learned_potentials": {"cell_angstrom": [10.5, 10.5, 30.0], "elements": "Si O Si O O O O Si Si Si O Si Si O O O O O Si O O O Si Si O O Si O O Si Si O Si O O O O O Si O O Si O O O O O Si Si O O O O Si Si O O O O O O Si Si O O O O Si O Si O O O Hf Hf O Hf Hf O Hf Hf O O O O O O O O O Hf Hf Hf O O O O O O O Hf Hf Hf Hf O O O O Hf O O O Hf O O Hf O O O O O Hf O O O O O Hf O O O O Hf O Hf Hf Hf Hf O O O O O Hf Ti Ti O Lu O Lu O O O O O O O O Lu Lu O Lu O O Lu", "tags": "111110010000110110011101010101100001001110000101001011000001110010111011222111211211211111222111121211121212111112122212112122121112111112111221111111111111111111111", "positions_angstrom": [[6.371, 6.37, 10.122], [1.696, 7.574, 13.387], [1.347, 2.578, 10.642], [1.858, 2.666, 15.858], [7.103, 0.77, 9.81], [4.228, 0.771, 6.382], [3.615, 0.023, 8.737], [0.358, 6.072, 10.432], [8.544, 1.323, 6.498], [1.654, 8.799, 7.002], [7.317, 7.693, 6.479], [6.32, 3.353, 6.534], [4.732, 8.57, 11.075], [7.576, 3.39, 10.085], [10.498, 6.438, 8.923], [6.139, 7.902, 10.625], [10.456, 7.353, 11.304], [3.289, 8.769, 6.833], [4.272, 9.977, 7.352], [0.216, 9.431, 12.715], [9.176, 1.088, 13.062], [4.887, 5.651, 10.146], [1.027, 1.058, 6.213], [6.468, 2.268, 9.593], [3.034, 5.487, 8.399], [3.684, 1.196, 12.872], [7.544, 6.204, 7.122], [5.644, 6.924, 14.57], [8.376, 9.32, 8.362], [5.018, 1.111, 11.851], [8.283, 4.389, 11.139], [3.107, 3.1, 7.508], [0.102, 6.146, 7.343], [7.594, 2.522, 5.949], [7.888, 10.376, 6.082], [8.451, 3.647, 12.599], [9.104, 5.886, 6.815], [1.35, 9.315, 8.544], [9.716, 2.602, 12.706], [9.437, 10.387, 10.579], [1.976, 5.87, 10.678], [2.081, 4.222, 8.043], [1.308, 1.248, 7.819], [0.946, 4.78, 7.036], [2.177, 1.953, 5.435], [10.34, 2.398, 11.228], [8.712, 1.345, 8.142], [4.874, 8.299, 14.237], [7.343, 9.203, 7.082], [6.665, 4.953, 6.542], [8.162, 9.202, 12.727], [1.139, 9.95, 5.955], [5.946, 9.447, 14.457], [3.358, 6.208, 9.843], [8.544, 0.18, 9.266], [5.803, 9.532, 7.474], [6.145, 2.661, 8.012], [0.892, 7.412, 6.694], [7.179, 6.339, 8.701], [9.8, 4.901, 10.82], [1.362, 3.553, 9.348], [9.288, 10.166, 12.202], [2.012, 0.276, 8.93], [4.918, 3.121, 5.697], [2.23, 3.167, 11.815], [10.025, 1.533, 5.853], [1.787, 1.012, 10.335], [0.196, 7.748, 12.835], [5.157, 2.203, 10.586], [3.613, 2.255, 6.208], [3.59, 7.832, 10.123], [4.316, 8.274, 12.643], [2.021, 9.679, 22.716], [9.027, 8.007, 23.846], [0.288, 5.571, 22.238], [0.415, 1.701, 17.682], [8.999, 2.7, 21.638], [2.397, 2.781, 13.749], [9.036, 4.581, 22.743], [2.55, 6.421, 14.982], [5.651, 7.819, 20.019], [7.278, 6.762, 23.974], [7.013, 3.834, 17.357], [3.747, 1.233, 17.694], [5.525, 1.615, 23.42], [0.131, 8.978, 20.396], [7.324, 1.165, 21.468], [3.823, 8.842, 20.509], [1.848, 4.554, 18.484], [9.043, 2.06, 19.554], [3.768, 0.28, 23.253], [7.269, 0.279, 23.265], [5.524, 8.016, 23.84], [2.035, 9.938, 19.103], [3.786, 3.647, 21.201], [1.414, 0.934, 14.162], [1.993, 1.949, 19.698], [3.779, 9.202, 24.556], [8.197, 9.216, 15.82], [9.028, 1.611, 23.436], [8.727, 2.698, 17.626], [2.356, 2.703, 17.824], [3.922, 0.24, 19.523], [3.788, 5.574, 22.236], [3.791, 6.268, 20.304], [2.026, 1.615, 23.418], [7.358, 6.367, 20.318], [2.016, 7.108, 22.04], [3.608, 5.726, 18.378], [3.781, 1.069, 21.417], [7.414, 8.893, 20.335], [7.283, 1.24, 17.49], [2.038, 2.713, 21.654], [5.538, 4.588, 22.733], [7.942, 5.999, 15.519], [0.266, 0.277, 23.263], [5.518, 7.108, 22.034], [3.777, 6.76, 23.977], [0.866, 6.155, 15.999], [0.273, 9.197, 24.565], [9.207, 10.095, 18.498], [0.354, 0.498, 19.495], [7.267, 9.2, 24.565], [0.133, 6.231, 20.164], [2.037, 4.585, 22.735], [0.278, 6.756, 23.983], [7.276, 3.68, 21.187], [7.292, 5.572, 22.236], [0.281, 3.662, 21.248], [5.504, 9.662, 18.921], [9.498, 7.459, 18.008], [5.526, 9.68, 22.704], [5.552, 2.305, 17.381], [0.356, 9.974, 16.166], [0.375, 5.884, 18.103], [8.982, 7.714, 20.1], [5.553, 2.663, 21.592], [2.023, 8.011, 23.845], [5.59, 2.03, 15.472], [5.515, 1.796, 19.614], [0.221, 1.111, 21.418], [9.03, 7.104, 22.038], [9.021, 9.675, 22.719], [1.992, 8.104, 20.175], [0.412, 1.302, 15.762], [9.488, 9.108, 17.006], [2.806, 4.703, 14.114], [7.014, 0.781, 14.621], [0.216, 3.312, 13.77], [6.118, 5.666, 16.499], [3.866, 6.069, 16.389], [7.311, 5.682, 11.26], [9.75, 4.448, 17.22], [2.05, 7.145, 18.391], [6.336, 1.211, 12.72], [4.738, 10.163, 11.08], [4.207, 3.847, 17.798], [3.427, 8.514, 14.943], [7.694, 7.807, 14.299], [2.423, 9.78, 13.406], [9.677, 6.943, 13.778], [9.734, 5.066, 15.072], [9.192, 1.974, 15.703], [5.497, 6.69, 18.307], [7.256, 0.357, 19.467]]}, "structure_after_r2SCAN": {"cell_angstrom": [10.5, 10.5, 30.0], "elements": "Si O Si O O O O Si Si Si O Si Si O O O O O Si O O O Si Si O O Si O O Si Si O Si O O O O O Si O O Si O O O O O Si Si O O O O Si Si O O O O O O Si Si O O O O Si O Si O O O Hf Hf O Hf Hf O Hf Hf O O O O O O O O O Hf Hf Hf O O O O O O O Hf Hf Hf Hf O O O O Hf O O O Hf O O Hf O O O O O Hf O O O O O Hf O O O O Hf O Hf Hf Hf Hf O O O O O Hf Ti Ti O Lu O Lu O O O O O O O O Lu Lu O Lu O O Lu", "tags": "111110010000110110011101010101100001001110000101001011000001110010111011222111211211211111222111121211121212111112122212112122121112111112111221111111111111111111111", "positions_angstrom": [[6.376, 6.38, 10.119], [1.821, 7.636, 13.314], [1.361, 2.58, 10.611], [2.049, 2.623, 15.744], [7.112, 0.779, 9.806], [4.228, 0.771, 6.382], [3.615, 0.023, 8.737], [0.372, 6.089, 10.43], [8.544, 1.323, 6.498], [1.654, 8.799, 7.002], [7.317, 7.693, 6.479], [6.32, 3.353, 6.534], [4.753, 8.587, 11.043], [7.61, 3.412, 10.061], [10.498, 6.438, 8.923], [6.151, 7.933, 10.552], [10.53, 7.411, 11.261], [3.289, 8.769, 6.833], [4.272, 9.977, 7.352], [0.3, 9.475, 12.674], [9.224, 1.101, 13.013], [4.894, 5.663, 10.146], [1.027, 1.058, 6.213], [6.497, 2.287, 9.592], [3.034, 5.487, 8.399], [3.792, 1.251, 12.867], [7.544, 6.204, 7.122], [5.756, 6.916, 14.488], [8.376, 9.32, 8.362], [5.096, 1.11, 11.835], [8.29, 4.407, 11.144], [3.107, 3.1, 7.508], [0.102, 6.146, 7.343], [7.594, 2.522, 5.949], [7.888, 10.376, 6.082], [8.466, 3.642, 12.588], [9.104, 5.886, 6.815], [1.35, 9.315, 8.544], [9.76, 2.626, 12.677], [9.484, 10.414, 10.543], [1.984, 5.849, 10.67], [2.081, 4.222, 8.043], [1.308, 1.248, 7.819], [0.946, 4.78, 7.036], [2.177, 1.953, 5.435], [10.354, 2.433, 11.189], [8.712, 1.345, 8.142], [5.004, 8.315, 14.212], [7.343, 9.203, 7.082], [6.665, 4.953, 6.542], [8.256, 9.181, 12.666], [1.139, 9.95, 5.955], [6.099, 9.432, 14.466], [3.364, 6.207, 9.847], [8.544, 0.18, 9.266], [5.803, 9.532, 7.474], [6.145, 2.661, 8.012], [0.892, 7.412, 6.694], [7.179, 6.339, 8.701], [9.8, 4.948, 10.848], [1.337, 3.546, 9.315], [9.361, 10.178, 12.163], [2.012, 0.276, 8.93], [4.918, 3.121, 5.697], [2.286, 3.181, 11.737], [10.025, 1.533, 5.853], [1.787, 1.007, 10.331], [0.314, 7.799, 12.786], [5.205, 2.23, 10.596], [3.613, 2.255, 6.208], [3.586, 7.833, 10.132], [4.44, 8.285, 12.625], [2.264, 9.594, 22.581], [9.27, 7.923, 23.712], [0.531, 5.486, 22.103], [0.667, 1.625, 17.574], [9.242, 2.619, 21.512], [2.503, 2.829, 13.665], [9.28, 4.497, 22.609], [2.696, 6.46, 14.905], [5.888, 7.741, 19.879], [7.521, 6.678, 23.839], [7.244, 3.774, 17.291], [3.98, 1.174, 17.557], [5.768, 1.531, 23.286], [0.36, 8.912, 20.257], [7.561, 1.083, 21.332], [4.069, 8.783, 20.391], [2.074, 4.483, 18.353], [9.269, 1.995, 19.423], [4.011, 0.195, 23.118], [7.512, 0.195, 23.13], [5.768, 7.931, 23.705], [2.28, 9.867, 18.98], [4.033, 3.575, 21.06], [1.466, 0.998, 13.991], [2.247, 1.874, 19.569], [4.023, 9.117, 24.422], [8.44, 9.173, 15.73], [9.271, 1.527, 23.302], [8.94, 2.64, 17.514], [2.585, 2.639, 17.702], [4.162, 0.169, 19.39], [4.031, 5.49, 22.102], [4.027, 6.213, 20.177], [2.27, 1.531, 23.284], [7.594, 6.289, 20.179], [2.259, 7.024, 21.905], [3.813, 5.669, 18.264], [4.027, 0.996, 21.286], [7.66, 8.822, 20.184], [7.496, 1.171, 17.329], [2.285, 2.634, 21.529], [5.781, 4.503, 22.599], [8.062, 5.935, 15.4], [0.51, 0.193, 23.129], [5.761, 7.023, 21.899], [4.02, 6.676, 23.842], [1.024, 6.185, 15.912], [0.516, 9.113, 24.43], [9.476, 10.06, 18.315], [0.6, 0.42, 19.374], [7.51, 9.116, 24.43], [0.35, 6.135, 20.038], [2.28, 4.501, 22.6], [0.521, 6.672, 23.848], [7.518, 3.601, 21.06], [7.536, 5.487, 22.101], [0.527, 3.581, 21.118], [5.742, 9.586, 18.784], [9.725, 7.392, 17.897], [5.77, 9.596, 22.57], [5.773, 2.256, 17.284], [0.64, 9.881, 16.001], [0.598, 5.814, 17.999], [9.21, 7.625, 19.978], [5.799, 2.581, 21.467], [2.267, 7.926, 23.71], [5.81, 2.077, 15.358], [5.755, 1.725, 19.474], [0.467, 1.033, 21.286], [9.274, 7.02, 21.904], [9.264, 9.59, 22.584], [2.236, 8.048, 20.061], [0.614, 1.227, 15.678], [9.765, 9.021, 16.873], [2.887, 4.754, 14.004], [7.208, 0.758, 14.577], [0.282, 3.375, 13.688], [6.254, 5.538, 16.37], [4.007, 6.042, 16.279], [7.304, 5.693, 11.266], [9.972, 4.379, 17.1], [2.263, 7.082, 18.287], [6.44, 1.123, 12.663], [4.714, 10.182, 11.055], [4.442, 3.812, 17.641], [3.563, 8.545, 14.918], [7.816, 7.785, 14.255], [2.534, 9.819, 13.392], [9.822, 6.976, 13.742], [9.898, 5.074, 14.996], [9.404, 1.882, 15.613], [5.711, 6.615, 18.17], [7.505, 0.277, 19.32]]}, "run_times": ["melt and quench of 2 cells with the learned potential PET-MAD, 64 runs (165 atoms): 2,186 to 5,502 s each on 4 vCPUs (AMD EPYC, Intel Xeon).", "r²SCAN relaxation, 128 runs (165 atoms): 105 to 862 s each on 16 vCPUs (AMD EPYC, Intel Xeon).", "HSE06 single point, 4 runs (165 atoms): 472 to 562 s each on 16 vCPUs (AMD EPYC)."]}